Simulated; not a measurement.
{"material": "amorphous Si₂N₂O", "defect": "interstitial Ca", "method": "These results are calculated by density functional theory, in the hybrid HSE06 unless a key names another functional. The film is modelled by 6 periodic cells, with no surface, which were chosen from 32 for a low energy, a wide gap and few dangling bonds. First the learned potential PET-MAD-S 1.6 quenched 1 from the melt at about 60 K/ps, with springs to keep hot anions from pairing; learned NEP potentials quenched 5 from the melt at about 4 K/ps and a chosen density, with springs against gas molecules, and the learned PET-MAD-S 1.6 annealed those. r²SCAN then aged each by keeping whichever of over 100 local disturbances lowered it, and r²SCAN+rVV10 relaxed it to zero stress. Plain r²SCAN then relaxed its atoms once more. Each site is a random hollow of a cell. The film only relaxes about the defect, and isn't melted or annealed with it, so an impurity that was there during growth may be bonded otherwise. The search can move the defect by a bond or more, and to another place at each charge. Our plane-wave PAW DFT code relaxed each charge at fixed volume and spin, first in r²SCAN (500 eV) from distorted starts and from the neighbouring charges' structures, and then in HSE06 (450 eV) from the best of those, at the k-point (¼, ¼, ¼), with Γ too for the band edges. Spin–orbit coupling and zero-point motion are left out. Charged cells have Kumagai and Oba's correction, and vertical levels that of Gake et al., both in our own code, with the film's dielectric constants from perturbation theory in r²SCAN, at Γ in one to three of its cells. A carrier that is trapped away from the defect gets a point charge of its own, even in a neutral cell. Where such a neutral has one pair and no spin, the defect's point charge is shifted by the dipole of the ions' moves. With a distant carrier the correction is rough, and can be off by more than the error stated below.", "known_error": "In our tests, mostly on vacancies, H and main-group guests in oxides and nitrides, a site's thermodynamic level in HSE06 moved by 0.05 eV in VASP at the same structures (root mean square), by 0.2 in a cell four times as large, and by 0.2 with 60% more starts, which moved a mean of six sites by 0.1. Most hardly moved, and a few by 1 eV or more. Those starts moved HSE06's vertical levels by 0.4 eV, and formation energies in both HSE06 and r²SCAN by 0.2, apart from two sites in Si₃N₄. Where we compared them, HSE06's gaps of such cells lay from about 1.5 eV under measured ones (SiO₂ and AlN) to about 1 over (Nb₂O₅), so whether a level near an edge is in a real film's gap isn't settled.", "check_against_measurements": "We found no measured level of an identified defect in an amorphous nitride. In HSE06, eleven vertical levels in amorphous oxides were 0.9 eV from measured absorption, photoemission and detrapping energies (root mean square), which misses our bar of 0.6, though an absorption also has the attraction that these leave out. The error in a change was 1.2 eV, against 2.1 for predicting none. HSE06's thermodynamic levels in two silicate glasses failed against redox potentials in melts: under 80% of pairs were in order, and changes were worse than predicting none. A melt compensates each charge and these cells don't, and the errors follow the defect's charge, by about 1 eV for each unit.", "definitions": "A level is the Fermi level at which two relaxed charges are equal in energy, whatever barrier lies between them. A vertical level keeps the atoms of its first charge, and has no attraction between electron and hole. Each method's edges are its own highest filled and lowest empty levels of the same cell with nothing added. They can be tail states, and they and the film's own traps can lie on the miscoordinated atoms that a fast quench leaves. U is the level at which a charge gains an electron less that at which it loses one. It is given only at sites where every carrier is on or beside the defect, and the spin on the Ca changes in both steps with no bond between anions made or broken, so its mean needn't be the difference of the mean levels. A carrier counts as spread if under about half of it lies in a sphere of 15 atoms' volume. So small a cell can't hold a shallow, hydrogen-like state. A state with no unpaired electron is spin-restricted. Each method has its own state of each charge, which is the lowest that it found before any correction, except that one with a spread carrier has to be 0.7 eV lower to count, and one with a carrier trapped elsewhere 0.5 eV. Charges that weren't tried can be lower, as the film itself can trap further carriers. A bond is any contact within 0.45 Å of the covalent radii's sum that no third atom bridges at over 80°. But two cations, or two anions, that have two N or O neighbours in common count as bonded only if they share a filled orbital near the gap. Formation energies have the Fermi level at the method's own valence edge, and exchange atoms with fcc Ca. They leave out what the glass itself gained, where undoing the defect shows a gain. If the Ca held all the change, its formal valence would be the charge.", "charges_tried": ["+2", "+1", "0"], "sites": 6, "levels": [{"charges": "+2/+1", "above_valence_edge_in_hse06_ev": {"mean": 2.65, "standard_deviation": 0.46, "sites": 6}, "below_conduction_edge_in_hse06_ev": {"mean": 2.04, "standard_deviation": 0.47, "sites": 6}, "above_valence_edge_by_site_in_hse06_ev": [2.63, 2.44, 2.5, 3.16, 3.16, 1.98], "above_valence_edge_where_all_carriers_are_on_or_beside_the_defect_in_hse06_ev": {"mean": 2.76, "standard_deviation": 0.35, "sites": 3}, "above_valence_edge_in_r2scan_ev": {"mean": 1.94, "standard_deviation": 0.44, "sites": 6}, "notes_on_hse06": ["At 3 of the 6 sites a carrier lies mainly on the film's atoms beyond the defect's first neighbours at charge +1, in a trap that the film has anyway or that the defect made."]}, {"charges": "+1/0", "above_valence_edge_in_hse06_ev": {"mean": 2.74, "standard_deviation": 0.43, "sites": 6}, "below_conduction_edge_in_hse06_ev": {"mean": 1.95, "standard_deviation": 0.28, "sites": 6}, "above_valence_edge_by_site_in_hse06_ev": [3.1, 2.72, 2.27, 3.29, 2.8, 2.25], "above_valence_edge_where_all_carriers_are_on_or_beside_the_defect_in_hse06_ev": {"mean": 2.72, "standard_deviation": 0.42, "sites": 3}, "above_valence_edge_in_r2scan_ev": {"mean": 2.14, "standard_deviation": 0.44, "sites": 6}, "notes_on_hse06": ["At 3 of the 6 sites a carrier lies mainly on the film's atoms beyond the defect's first neighbours at charge +1 and 0, in a trap that the film has anyway or that the defect made."]}, {"charges": "+2/0", "above_valence_edge_in_hse06_ev": {"mean": 2.69, "standard_deviation": 0.41, "sites": 6}, "below_conduction_edge_in_hse06_ev": {"mean": 1.99, "standard_deviation": 0.35, "sites": 6}, "above_valence_edge_by_site_in_hse06_ev": [2.87, 2.58, 2.38, 3.23, 2.98, 2.11], "above_valence_edge_where_all_carriers_are_on_or_beside_the_defect_in_hse06_ev": {"mean": 2.74, "standard_deviation": 0.32, "sites": 3}, "above_valence_edge_in_r2scan_ev": {"mean": 2.04, "standard_deviation": 0.41, "sites": 6}, "notes_on_hse06": ["At 3 of the 6 sites a carrier lies mainly on the film's atoms beyond the defect's first neighbours at charge 0, in a trap that the film has anyway or that the defect made."]}], "vertical_levels": [{"from_charge": "+2", "to_charge": "+1", "above_valence_edge_in_hse06_ev": {"mean": 3.74, "standard_deviation": 0.07, "sites": 2}, "below_conduction_edge_in_hse06_ev": {"mean": 0.93, "standard_deviation": 0.14, "sites": 2}, "above_valence_edge_by_site_in_hse06_ev": [null, null, null, null, 3.69, 3.79], "notes_on_hse06": ["At 4 of the 6 sites there is no value, as a carrier lay away from the defect, the orbital nearest the gap wasn't the defect's, the changed state wasn't found on it, or a calculation failed. Any mean leaves such sites out."]}, {"from_charge": "+1", "to_charge": "+2", "above_valence_edge_in_hse06_ev": {"mean": 1.38, "standard_deviation": 1.09, "sites": 3}, "below_conduction_edge_in_hse06_ev": {"mean": 3.31, "standard_deviation": 1.11, "sites": 3}, "above_valence_edge_by_site_in_hse06_ev": [0.9, null, 0.61, null, 2.63, null], "notes_on_hse06": ["At 3 of the 6 sites there is no value, as a carrier lay away from the defect, the orbital nearest the gap wasn't the defect's, the changed state wasn't found on it, or a calculation failed. Any mean leaves such sites out."]}, {"from_charge": "+1", "to_charge": "0", "above_valence_edge_in_hse06_ev": {"mean": 4.37, "sites": 1}, "below_conduction_edge_in_hse06_ev": {"mean": 0.77, "sites": 1}, "above_valence_edge_by_site_in_hse06_ev": [4.37, null, null, null, null, null], "notes_on_hse06": ["At 5 of the 6 sites there is no value, as a carrier lay away from the defect, the orbital nearest the gap wasn't the defect's, the changed state wasn't found on it, or a calculation failed. Any mean leaves such sites out."]}, {"from_charge": "0", "to_charge": "+1", "above_valence_edge_in_hse06_ev": {"mean": 1.33, "standard_deviation": 0.58, "sites": 3}, "below_conduction_edge_in_hse06_ev": {"mean": 3.37, "standard_deviation": 0.19, "sites": 3}, "above_valence_edge_by_site_in_hse06_ev": [1.78, null, 0.67, null, 1.53, null], "notes_on_hse06": ["At 3 of the 6 sites there is no value, as a carrier lay away from the defect, the orbital nearest the gap wasn't the defect's, the changed state wasn't found on it, or a calculation failed. Any mean leaves such sites out."]}], "u_by_charge_in_hse06_ev": {"+1": {"mean": -0.04, "standard_deviation": 0.45, "sites": 3}}, "states_in_hse06": [{"charge": "+2", "sites_where_it_is_the_lowest_of_the_charges_tried_somewhere_in_the_gap": 6, "sites_by_unpaired_electrons": {"0": 6}, "bonds_of_the_added_Ca": {"N": {"mean_number": 3.0, "mean_length_angstrom": 2.5}, "O": {"mean_number": 2.2, "mean_length_angstrom": 2.49}}, "formation_energy_in_r2scan_ev": {"mean": -4.74, "standard_deviation": 1.09, "sites": 6}}, {"charge": "+1", "sites_by_where_its_carriers_lie": {"on or beside the defect": 3, "some trapped elsewhere in the film": 3}, "sites_where_it_is_the_lowest_of_the_charges_tried_somewhere_in_the_gap": 4, "sites_by_unpaired_electrons": {"1": 6}, "sites_by_element_with_most_spin": {"Si": 5, "Ca": 1}, "the_guests_spin_and_bonds_are_of": "the 3 of these sites with no carrier elsewhere", "spin_on_the_added_Ca_where_the_state_has_unpaired_electrons": {"mean": 0.3, "standard_deviation": 0.15, "sites": 3}, "bonds_of_the_added_Ca": {"N": {"mean_number": 3.7, "mean_length_angstrom": 2.54}, "O": {"mean_number": 1.0, "mean_length_angstrom": 2.52}, "Si": {"mean_number": 0.7, "mean_length_angstrom": 2.78}}, "formation_energy_in_r2scan_ev": {"mean": -2.8, "standard_deviation": 1.08, "sites": 6}}, {"charge": "0", "sites_by_where_its_carriers_lie": {"on or beside the defect": 3, "some trapped elsewhere in the film": 3}, "sites_where_it_is_the_lowest_of_the_charges_tried_somewhere_in_the_gap": 6, "sites_by_unpaired_electrons": {"0": 6}, "the_guests_spin_and_bonds_are_of": "the 3 of these sites with no carrier elsewhere", "bonds_of_the_added_Ca": {"N": {"mean_number": 4.0, "mean_length_angstrom": 2.55}, "Si": {"mean_number": 1.0, "mean_length_angstrom": 2.68}, "O": {"mean_number": 0.7, "mean_length_angstrom": 2.51}}, "formation_energy_in_r2scan_ev": {"mean": -0.66, "standard_deviation": 1.07, "sites": 6}}], "film": {"cells": 6, "atoms_in_a_cell": {"N": 44, "O": 22, "Si": 44}, "atoms_of_all_its_cells_by_number_of_bonds_in_r2scan": {"N": {"2": 3, "3": 257, "4": 4}, "O": {"2": 128, "3": 4}, "Si": {"4": 259, "5": 5}}, "density_in_r2scan_rvv10_g_per_cm3": 2.84, "static_dielectric_constant_in_r2scan": 6.31, "electronic_dielectric_constant_in_r2scan": 3.33, "gap_in_hse06_ev": 4.68, "gap_in_r2scan_ev": 3.73, "cells_found_to_trap_one_hole_stably_with_nothing_added_in_hse06": "6 of 6", "level_of_that_hole_above_valence_edge_in_hse06_ev": {"mean": 0.44, "standard_deviation": 0.3, "sites": 6}, "cells_found_to_trap_one_electron_stably_with_nothing_added_in_hse06": "6 of 6", "level_of_that_electron_above_valence_edge_in_hse06_ev": {"mean": 3.75, "standard_deviation": 0.5, "sites": 6}}, "run_times": ["a batch of r²SCAN relaxations in our DFT code, 81 runs (110 to 111 atoms): 11 to 620 s each on 16 vCPUs (AMD EPYC).", "a batch of r²SCAN single points in our DFT code, 6 runs (110 atoms): 8 to 13 s each on 16 vCPUs (AMD EPYC).", "a batch of HSE06 relaxations in our DFT code, 32 runs (110 to 111 atoms): 55 to 719 s each on 16 vCPUs (AMD EPYC).", "a batch of HSE06 single points in our DFT code, 10 runs (110 to 111 atoms): 23 to 314 s each on 16 vCPUs (AMD EPYC)."]}